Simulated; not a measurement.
{"material": "amorphous Sc₀.₉Si₀.₁O₀.₉₄N₀.₄ on GaN", "family": "amorphous insulators on GaN and silicon carbide", "design": {"channel": "GaN", "host": "Sc", "guest": "Si", "share": 0.1, "nitrogen": 0.3}, "what": "one cell of amorphous Sc₀.₉Si₀.₁O₀.₉₄N₀.₄", "formula": "Sc44N20O46Si5", "method": "Quenched from the melt with the learned potential PET-MAD, which also gave the vibrations, and relaxed with its cell in r²SCAN (our DFT code). The gap with vibrations is from one snapshot, so its difference from the gap at rest is noisy. A gap is at Γ. It passes over one filled level for every 20 anions, and up to as many empty ones that are spread over fewer than ten atoms. The optical permittivity is from r²SCAN in VASP.", "check_against_measurements": {"summary": "Barriers for holes were compared with 18 photoemission values from three groups, mostly of simple oxides on GaN. A change of insulator within one group's values was 0.63 eV off, against 1.03 eV for predicting no change, but among the metal oxides alone it was hardly better than predicting no change. Barriers for electrons failed the same check (1.6 eV off, no better than no change), and oxynitrides, the interface's own dipole and the other properties are unchecked.", "properties": {"barrier for holes": {"bar": "missed, with an error in a change of 0.63 eV, where 0.5 was allowed and predicting no change gives 1.03", "least_change_taken_as_resolved": "0.65 eV"}}, "failed": {"barrier for electrons": "an error in a change of 1.63 eV, against a bar of 0.50 and 1.60 for predicting no change"}}, "known_limit": "Against 12 measured cases on GaN and SiC, ten of this method's conduction edges were within about 0.8 eV, as often high as low. MgO's was about 3 eV too low, and that of an oxide of Al and Ti 1.5 eV too high. So a change in the barrier for electrons between insulators was no better than predicting none.", "caveats": ["By our own rule, a cell is partly crystallised if its cations' strongest Bragg peak is over half a perfect crystal's. Glassy ones have 0.15 to 0.4 of it, and some lie between.", "The hybrid's gaps of these glasses can miss those of real films by about 2 eV either way. Silica's is 9.9 eV against a measured 8.9 (Afanas'ev and Stesmans, 2000), and MgO's barriers on GaN are 2.3 eV for holes and 0.1 for electrons, against a measured 1.2 and 2.8 (Supardan and colleagues, 2019)."], "quench_ps": 13.8, "partly_crystallised": false, "gap_ev": {"r2scan": 2.965, "hse06": 3.877, "dielectric_dependent_pbe0": 4.309, "dielectric_dependent_pbe0_with_vibrations": 4.194}, "cations": {"Sc": {"anions_around": 5.591, "median_bond_angstrom": 2.133}, "Si": {"anions_around": 4.0, "median_bond_angstrom": 1.691}}, "largest_force_left_ev_angstrom": 0.048, "structure_from_learned_potential": {"lattice_angstrom": [[11.413, 0.0, 0.0], [0.0, 11.413, 0.0], [0.0, 0.0, 11.413]], "sites_fractional": [["N", 0.1824, 0.9771, 0.5846], ["Sc", 0.4727, 0.1728, 0.5575], ["N", 0.8988, 0.0296, 0.5472], ["N", 0.9359, 0.4288, 0.3385], ["Sc", 0.0224, 0.0576, 0.6802], ["O", 0.5687, 0.4666, 0.8464], ["Sc", 0.4664, 0.6541, 0.1418], ["Sc", 0.7912, 0.0113, 0.1892], ["Sc", 0.5023, 0.9271, 0.9669], ["Si", 0.3122, 0.5018, 0.4996], ["O", 0.1673, 0.2906, 0.3223], ["Sc", 0.3714, 0.4068, 0.0478], ["O", 0.4075, 0.8959, 0.8177], ["Sc", 0.8054, 0.8834, 0.7969], ["O", 0.3884, 0.8593, 0.314], ["Sc", 0.1319, 0.3089, 0.1435], ["Sc", 0.7194, 0.971, 0.4971], ["Sc", 0.8594, 0.1982, 0.5016], ["N", 0.1738, 0.5537, 0.4888], ["Sc", 0.3452, 0.1427, 0.0028], ["N", 0.6462, 0.1337, 0.4942], ["N", 0.5146, 0.1113, 0.9359], ["O", 0.3156, 0.2643, 0.1383], ["O", 0.3915, 0.7898, 0.0532], ["O", 0.3616, 0.3052, 0.8905], ["Sc", 0.9846, 0.9382, 0.4113], ["O", 0.3813, 0.5721, 0.9644], ["N", 0.0958, 0.1407, 0.0858], ["Sc", 0.3147, 0.0136, 0.7309], ["N", 0.719, 0.2915, 0.9087], ["O", 0.5078, 0.3167, 0.6768], ["Sc", 0.5375, 0.8314, 0.7239], ["N", 0.3539, 0.1301, 0.4119], ["O", 0.5589, 0.7007, 0.5766], ["O", 0.7033, 0.8759, 0.6438], ["O", 0.969, 0.4844, 0.5756], ["O", 0.7573, 0.291, 0.3762], ["Sc", 0.9697, 0.7802, 0.087], ["Sc", 0.22, 0.66, 0.0299], ["N", 0.822, 0.6573, 0.4491], ["Si", 0.1697, 0.8298, 0.5602], ["Sc", 0.9058, 0.5324, 0.1991], ["Sc", 0.1711, 0.1444, 0.4347], ["N", 0.9957, 0.9426, 0.8107], ["Sc", 0.5343, 0.9685, 0.244], ["Sc", 0.0167, 0.7635, 0.8148], ["Sc", 0.5815, 0.4716, 0.3048], ["O", 0.9326, 0.1341, 0.2832], ["O", 0.3199, 0.1756, 0.6646], ["O", 0.1658, 0.4135, 0.7334], ["N", 0.8797, 0.7727, 0.937], ["Sc", 0.2239, 0.6886, 0.3738], ["O", 0.3874, 0.5867, 0.4131], ["O", 0.3286, 0.3637, 0.4799], ["Sc", 0.8983, 0.2571, 0.9452], ["Sc", 0.7137, 0.7644, 0.0161], ["O", 0.8235, 0.317, 0.623], ["O", 0.9634, 0.9572, 0.1389], ["O", 0.6201, 0.4831, 0.4734], ["O", 0.8153, 0.1583, 0.0799], ["Sc", 0.7411, 0.7022, 0.6005], ["Sc", 0.7616, 0.402, 0.7675], ["O", 0.5315, 0.2993, 0.3473], ["Sc", 0.5486, 0.5232, 0.6366], ["Sc", 0.738, 0.7567, 0.3123], ["N", 0.6439, 0.1194, 0.2416], ["N", 0.6526, 0.8985, 0.132], ["N", 0.6449, 0.8564, 0.8731], ["O", 0.194, 0.4481, 0.0429], ["Si", 0.0411, 0.0671, 0.2033], ["O", 0.4974, 0.6632, 0.7809], ["Sc", 0.8547, 0.2892, 0.2209], ["O", 0.1342, 0.6271, 0.8703], ["Sc", 0.9858, 0.6566, 0.5378], ["Sc", 0.3463, 0.9607, 0.4615], ["N", 0.601, 0.6176, 0.0162], ["Si", 0.6394, 0.204, 0.3634], ["Si", 0.5123, 0.5907, 0.8996], ["O", 0.5794, 0.6601, 0.2851], ["O", 0.5421, 0.3306, 0.0504], ["Sc", 0.0027, 0.3451, 0.7017], ["O", 0.2565, 0.6912, 0.2019], ["Sc", 0.2852, 0.8786, 0.1607], ["Sc", 0.0731, 0.402, 0.4417], ["O", 0.9939, 0.1917, 0.797], ["Sc", 0.6371, 0.1764, 0.0528], ["N", 0.1277, 0.0137, 0.313], ["Sc", 0.2035, 0.5796, 0.7117], ["O", 0.0385, 0.6169, 0.0961], ["O", 0.4365, 0.4856, 0.1968], ["N", 0.9204, 0.4209, 0.8423], ["O", 0.4506, 0.9875, 0.6001], ["Sc", 0.357, 0.2807, 0.3154], ["O", 0.8979, 0.7361, 0.6826], ["O", 0.3959, 0.0102, 0.1206], ["Sc", 0.8031, 0.4639, 0.4861], ["O", 0.8236, 0.9136, 0.3428], ["O", 0.0447, 0.2415, 0.5359], ["O", 0.2387, 0.0583, 0.8878], ["N", 0.9549, 0.3763, 0.0889], ["Sc", 0.325, 0.3342, 0.7184], ["O", 0.1447, 0.8377, 0.0314], ["N", 0.0806, 0.7871, 0.4462], ["Sc", 0.4898, 0.7362, 0.4229], ["O", 0.7216, 0.5409, 0.6662], ["O", 0.3027, 0.7852, 0.5148], ["Sc", 0.6717, 0.4409, 0.0217], ["O", 0.6056, 0.8708, 0.3944], ["O", 0.135, 0.741, 0.6689], ["O", 0.7303, 0.4444, 0.1904], ["Sc", 0.0353, 0.49, 0.9635], ["O", 0.358, 0.5171, 0.6397], ["Sc", 0.0893, 0.0042, 0.9553], ["Sc", 0.5385, 0.2746, 0.8532], ["O", 0.8298, 0.7014, 0.1739]]}, "structure_after_r2scan": {"lattice_angstrom": [[11.406, 0.226, -0.179], [0.226, 11.758, -0.162], [-0.179, -0.162, 11.072]], "sites_fractional": [["N", 0.1687, 0.9572, 0.5968], ["Sc", 0.4741, 0.137, 0.5536], ["N", 0.9003, 0.0392, 0.5585], ["N", 0.9282, 0.4321, 0.3564], ["Sc", 0.0228, 0.0548, 0.6991], ["O", 0.5543, 0.4643, 0.8133], ["Sc", 0.4711, 0.6482, 0.1295], ["Sc", 0.7937, 0.0131, 0.1937], ["Sc", 0.5205, 0.9345, 0.9689], ["Si", 0.3157, 0.4973, 0.4967], ["O", 0.1638, 0.2921, 0.3208], ["Sc", 0.3704, 0.4034, 0.0397], ["O", 0.4137, 0.9113, 0.8195], ["Sc", 0.8108, 0.8829, 0.7996], ["O", 0.3885, 0.8702, 0.3014], ["Sc", 0.1342, 0.3074, 0.1405], ["Sc", 0.7275, 0.9757, 0.4991], ["Sc", 0.8665, 0.2014, 0.5005], ["N", 0.1808, 0.5524, 0.4592], ["Sc", 0.3483, 0.1406, 0.9941], ["N", 0.6464, 0.133, 0.4924], ["N", 0.5249, 0.1156, 0.9433], ["O", 0.3163, 0.2651, 0.1298], ["O", 0.4326, 0.7947, 0.0462], ["O", 0.3614, 0.2944, 0.8845], ["Sc", 0.9938, 0.9489, 0.4242], ["O", 0.3821, 0.5685, 0.9572], ["N", 0.0891, 0.1426, 0.1012], ["Sc", 0.305, 0.0102, 0.7211], ["N", 0.7184, 0.2964, 0.9046], ["O", 0.4921, 0.2663, 0.6768], ["Sc", 0.5353, 0.8362, 0.7196], ["N", 0.3635, 0.1255, 0.3991], ["O", 0.5626, 0.7136, 0.5703], ["O", 0.7028, 0.8828, 0.6434], ["O", 0.0091, 0.5053, 0.6048], ["O", 0.7562, 0.2837, 0.3732], ["Sc", 0.9733, 0.7799, 0.1009], ["Sc", 0.209, 0.6288, 0.0328], ["N", 0.8196, 0.6572, 0.4479], ["Si", 0.1724, 0.8167, 0.5591], ["Sc", 0.8984, 0.5353, 0.2153], ["Sc", 0.1862, 0.1712, 0.463], ["N", 0.9857, 0.9486, 0.8294], ["Sc", 0.5357, 0.9705, 0.2455], ["Sc", 0.0299, 0.7706, 0.8248], ["Sc", 0.5697, 0.4759, 0.3091], ["O", 0.935, 0.1355, 0.3043], ["O", 0.2795, 0.1672, 0.6351], ["O", 0.1657, 0.3937, 0.7479], ["N", 0.8879, 0.7674, 0.9416], ["Sc", 0.2121, 0.6843, 0.3551], ["O", 0.4165, 0.5693, 0.4359], ["O", 0.3187, 0.3585, 0.4808], ["Sc", 0.893, 0.2602, 0.9472], ["Sc", 0.7184, 0.7548, 0.0128], ["O", 0.8297, 0.3372, 0.6164], ["O", 0.9798, 0.9572, 0.1623], ["O", 0.6247, 0.475, 0.479], ["O", 0.8174, 0.1665, 0.09], ["Sc", 0.7438, 0.7097, 0.6041], ["Sc", 0.7516, 0.4101, 0.7635], ["O", 0.5321, 0.3029, 0.3349], ["Sc", 0.5378, 0.5527, 0.6241], ["Sc", 0.7334, 0.7667, 0.3078], ["N", 0.6406, 0.114, 0.24], ["N", 0.666, 0.894, 0.138], ["N", 0.6512, 0.8507, 0.8709], ["O", 0.1899, 0.4515, 0.0409], ["Si", 0.0486, 0.0735, 0.2247], ["O", 0.4921, 0.6702, 0.7743], ["Sc", 0.8653, 0.2924, 0.2298], ["O", 0.1161, 0.6148, 0.87], ["Sc", 0.9843, 0.6653, 0.5329], ["Sc", 0.3071, 0.9639, 0.4284], ["N", 0.6077, 0.6071, 0.0011], ["Si", 0.6378, 0.2052, 0.362], ["Si", 0.5086, 0.5848, 0.8845], ["O", 0.5754, 0.6631, 0.2836], ["O", 0.5438, 0.3413, 0.0456], ["Sc", 0.0014, 0.3444, 0.7087], ["O", 0.2839, 0.6931, 0.188], ["Sc", 0.3047, 0.8656, 0.1292], ["Sc", 0.0771, 0.4069, 0.4451], ["O", 0.9873, 0.1973, 0.8006], ["Sc", 0.6382, 0.1901, 0.0627], ["N", 0.1389, 0.0283, 0.3427], ["Sc", 0.1681, 0.5524, 0.7017], ["O", 0.0457, 0.6195, 0.1218], ["O", 0.4302, 0.4907, 0.1913], ["N", 0.9093, 0.4219, 0.8484], ["O", 0.4327, 0.9741, 0.5884], ["Sc", 0.3594, 0.2729, 0.3129], ["O", 0.9039, 0.7486, 0.6836], ["O", 0.3951, 0.0086, 0.1086], ["Sc", 0.7979, 0.4709, 0.4936], ["O", 0.8291, 0.9148, 0.35], ["O", 0.0426, 0.2559, 0.5376], ["O", 0.2263, 0.0589, 0.8829], ["N", 0.9527, 0.3844, 0.0987], ["Sc", 0.3219, 0.3199, 0.7035], ["O", 0.1449, 0.8277, 0.0198], ["N", 0.0772, 0.7847, 0.4371], ["Sc", 0.4827, 0.75, 0.4152], ["O", 0.7214, 0.555, 0.6677], ["O", 0.3001, 0.7808, 0.4932], ["Sc", 0.6767, 0.4418, 0.0262], ["O", 0.6063, 0.8727, 0.3937], ["O", 0.1416, 0.7295, 0.6658], ["O", 0.7285, 0.4498, 0.2002], ["Sc", 0.0174, 0.4957, 0.9689], ["O", 0.3431, 0.5075, 0.646], ["Sc", 0.0906, 0.0016, 0.9715], ["Sc", 0.5398, 0.2698, 0.85], ["O", 0.8296, 0.699, 0.1725]]}, "run_times": ["r²SCAN and HSE06 on the channel's crystal in our DFT code (4 atoms): 11 s on 16 vCPUs (Intel Xeon).", "melt, quench and vibrations of the glass with PET-MAD, 6 runs (115 atoms): 1,202 to 2,734 s each on 4 vCPUs (AMD EPYC, Intel Xeon).", "r²SCAN relaxation of the glass in our DFT code, 6 runs (115 atoms): 182 to 489 s each on 16 vCPUs (AMD EPYC, Intel Xeon).", "levels of the glass in our DFT code, once with HSE06 and twice with dielectric-dependent PBE0, 6 runs (115 atoms): 258 to 434 s each on 16 vCPUs (AMD EPYC, Intel Xeon).", "melt and quench of the insulator on the channel with PET-MAD, 10 runs (293 atoms): 657 to 1,912 s each on 16 vCPUs (AMD EPYC, Intel Xeon).", "r²SCAN relaxation of the stack in our DFT code, 10 runs (383 atoms): 375 to 748 s each on 16 vCPUs (AMD EPYC, Intel Xeon)."]}